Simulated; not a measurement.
{"formula": "WTe2", "space_group": "Pmn2_1", "property": "the optical frequencies, with the atoms that move in each", "method": {"name": "lattice dynamics at Γ, starting from the crystal as relaxed in r²SCAN+rVV10", "program": "our DFT code", "run_in": "r²SCAN+rVV10", "as_run": ["Our DFT code calculated the vibrations at Γ from displacements in r²SCAN+rVV10, for the relaxed crystal."], "in_general": "The harmonic frequencies at the zone centre of the primitive cell are calculated in the ground state's own method and magnetic order, for a metal or an insulator. They leave out the longitudinal shift, anharmonicity and the rest of the zone, so they can't show that a crystal is stable. Against 15 or more crystals' measurements, r²SCAN's and HSE06's highest frequency was typically 2 or 3% off, more if soft. Our DFT code gives the force constants, or VASP the forces on displaced atoms, from which our own scripts take them. The scripts impose the crystal's symmetry and the acoustic sum rule, and find the modes."}, "notes": ["Our DFT code calculated the vibrations at Γ from displacements in r²SCAN+rVV10, for the relaxed crystal."], "caution": "Some of these results are doubtful; see the notes after them.", "structure": {"cell": {"a": 3.5, "b": 6.278, "c": 14.383}, "sites": [["W", "2a", 0, 0.0565, 0], ["W", "2a", 0, 0.5882, 0.4853], ["Te", "2a", 0, 0.1921, 0.3914], ["Te", "2a", 0, 0.3144, 0.8481], ["Te", "2a", 0, 0.6603, 0.0938], ["Te", "2a", 0, 0.8453, 0.6371]], "relaxed_in": "r²SCAN+rVV10", "starting_structure": "a calculated one from the Materials Project"}, "values": {"lowest_optical_vibration_at_Γ_in_cm⁻¹": 4, "highest_vibration_at_Γ_without_the_longitudinal_shift_in_cm⁻¹": 240}, "notes_on_the_results": {"notes": ["Optical vibrations at Γ in cm⁻¹, each with the element that has the largest share of its kinetic energy: 4 (58% Te), 22 (57% Te), 27 (55% Te), 81 (83% Te), 89 (84% Te), 90 (62% Te), 90 (62% Te), 112 (100% Te), 112 (99% Te), 116 (93% Te), 118 (84% Te), 118 (92% Te), 121 (83% Te), 127 (94% Te), 133 (93% Te), 134 (93% Te), 134 (82% Te), 136 (90% Te), 137 (80% Te), 156 (50% W), 157 (50% W), 160 (87% Te), 162 (61% W), 163 (62% W), 163 (85% Te), 173 (60% Te), 175 (62% Te), 213 (83% W), 213 (82% W), 215 (61% W), 217 (62% W), 239 (51% W), 240 (50% Te).", "The lowest frequency is too near zero to tell whether the crystal would distort, since for such a vibration a real one under 20 cm⁻¹ can't be told from an imaginary one.", "Each element's frequency in cm⁻¹, if one of its atoms moved in every primitive cell, all in step, with the other atoms held, as a root mean square over sites and directions: W 160 and Te 133. That leaves out the forces between an atom and its own copies, the nearest 3.5 Å away, so an atom that moved alone could be far faster. The root mean square of all the frequencies at Γ, with the three acoustic ones as zero, is 143 cm⁻¹."], "on_the_method": {"caveats": ["The lowest frequency is too near zero to tell whether the crystal would distort, since for such a vibration a real one under 20 cm⁻¹ can't be told from an imaginary one."]}}, "run_times": {"this_calculation": ["Our DFT code, r²SCAN+rVV10 finite-difference Γ-point phonons with their ground state (12 atoms, 294 k-points): 14 min on 16 vCPUs (AMD EPYC)."]}}